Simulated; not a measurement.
{"series": "Capture at the levels of N_C–P_Si in 4H-SiC", "what_changes": "the charge", "about": "These values are gathered from the members' own records, and the series may have further members that aren't given here. A pair of members is compared in the methods that have both. The methods disagree on it if two put it in opposite orders, each by more than any stated margin, and it's otherwise too close to tell if one is within that margin. Signs are counted likewise. A percentage is null where the mean size is within the margin. Agreement between methods doesn't show that they're right.", "quantities": [{"quantity": "the level above the valence band, in eV", "methods_and_checks": ["DFT, in supercells of 120 to 224 sites, with the screened hybrid HSE06, r²SCAN with 1/ε∞ of exact exchange (DD-r²SCAN), the middle-range hybrid HISS and plain r²SCAN. Each has its own band edges and its own curves, along the line between the two charges' minima. A small v is a vacancy. HSE06's levels passed their lab check, missing 55 measured ones, mostly in Si, Ge and GaN, by 0.13 eV on average (10% of the gap), while HISS's and r²SCAN's failed it. HSE06's differences within a host missed by 0.14 eV, nearly their own mean size, its only three in oxides were about 0.4 eV too shallow, and no gate oxide or silicon nitride was checked."], "members": [{"member": "(+2/+1)", "note": "It lies on the hexagonal site of C and the quasi-cubic site of Si. +1 is never the stable charge. Its own record has further notes.", "HSE06": 2.07, "DD-r²SCAN": 2.11, "HISS": 2.36, "r²SCAN": 1.58}, {"member": "(+1/0)", "note": "It lies on the hexagonal site of C and the quasi-cubic site of Si. +1 is never the stable charge. Its own record has further notes.", "HSE06": 1.98, "DD-r²SCAN": 2.16, "HISS": 2.29, "r²SCAN": 1.64}], "agreement": {"margin": 0.03, "all methods": {"on_each_member's_sign": {"disagree": 0}, "on_each_pair's_order": {"agree": 0}}, "DD-r²SCAN against HSE06": {"on_each_member's_sign": {"disagree": 0}, "on_each_pair's_order": {"agree": 0}, "mean_difference": 0.11, "mean_absolute_difference_as_percent_of_the_mean_size": 5.4, "mean_absolute_difference_in_changes_between_members_as_percent_of_their_mean_size": 155.6}, "HISS against HSE06": {"on_each_member's_sign": {"disagree": 0}, "on_each_pair's_order": {"disagree": 0}, "mean_difference": 0.3, "mean_absolute_difference_as_percent_of_the_mean_size": 14.8, "mean_absolute_difference_in_changes_between_members_as_percent_of_their_mean_size": 22.2}, "r²SCAN against HSE06": {"on_each_member's_sign": {"disagree": 0}, "on_each_pair's_order": {"agree": 0}, "mean_difference": -0.415, "mean_absolute_difference_as_percent_of_the_mean_size": 20.5, "mean_absolute_difference_in_changes_between_members_as_percent_of_their_mean_size": 166.7}}}, {"quantity": "the mean of the two charges' relaxation energies, in eV", "methods_and_checks": ["DFT, in supercells of 120 to 224 sites, with the screened hybrid HSE06, r²SCAN with 1/ε∞ of exact exchange (DD-r²SCAN), the middle-range hybrid HISS and plain r²SCAN. Each has its own band edges and its own curves, along the line between the two charges' minima. A small v is a vacancy. These missed their lab check: 20 in HSE06, mostly in GaN, were too large by 0.17 eV on average (53% of their mean), as an offset and not a factor, though changes within a host were good to 28%."], "members": [{"member": "(+2/+1)", "note": "It lies on the hexagonal site of C and the quasi-cubic site of Si. +1 is never the stable charge. Its own record has further notes. HSE06's, DD-r²SCAN's, HISS's and r²SCAN's rest on an extended curve.", "HSE06": 1.18, "DD-r²SCAN": 1.17, "HISS": 1.44, "r²SCAN": 1.08}, {"member": "(+1/0)", "note": "It lies on the hexagonal site of C and the quasi-cubic site of Si. +1 is never the stable charge. Its own record has further notes.", "HSE06": 0.75, "DD-r²SCAN": 0.78, "HISS": 0.8, "r²SCAN": 0.73}], "agreement": {"margin": 0.03, "all methods": {"on_each_member's_sign": {"disagree": 0}, "on_each_pair's_order": {"disagree": 0}}, "DD-r²SCAN against HSE06": {"on_each_member's_sign": {"disagree": 0}, "on_each_pair's_order": {"disagree": 0}, "mean_difference": 0.01, "mean_absolute_difference_as_percent_of_the_mean_size": 2.1, "mean_absolute_difference_in_changes_between_members_as_percent_of_their_mean_size": 9.3}, "HISS against HSE06": {"on_each_member's_sign": {"disagree": 0}, "on_each_pair's_order": {"disagree": 0}, "mean_difference": 0.155, "mean_absolute_difference_as_percent_of_the_mean_size": 16.1, "mean_absolute_difference_in_changes_between_members_as_percent_of_their_mean_size": 48.8}, "r²SCAN against HSE06": {"on_each_member's_sign": {"disagree": 0}, "on_each_pair's_order": {"disagree": 0}, "mean_difference": -0.06, "mean_absolute_difference_as_percent_of_the_mean_size": 6.2, "mean_absolute_difference_in_changes_between_members_as_percent_of_their_mean_size": 18.6}}}, {"quantity": "the classical barrier to capturing a hole, in eV, where the level is in the gap and the curves give one under 2.5", "methods_and_checks": ["DFT, in supercells of 120 to 224 sites, with the screened hybrid HSE06, r²SCAN with 1/ε∞ of exact exchange (DD-r²SCAN), the middle-range hybrid HISS and plain r²SCAN. Each has its own band edges and its own curves, along the line between the two charges' minima. A small v is a vacancy. These missed their lab check: half of 16 in HSE06 were 0.12 to 2.3 eV where the measured activation energy is under 0.09, so a high one doesn't show that the real capture is slow."], "members": [{"member": "(+2/+1)", "note": "It lies on the hexagonal site of C and the quasi-cubic site of Si. +1 is never the stable charge. Its own record has further notes."}, {"member": "(+1/0)", "note": "It lies on the hexagonal site of C and the quasi-cubic site of Si. +1 is never the stable charge. Its own record has further notes."}]}]}